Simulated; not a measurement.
{"formula": "Zr2Cu3Zn4", "space_group": "Fmmm", "property": "orbital make-up of the electronic states", "method": {"name": "r²SCAN, with Löwdin's projections of the states", "program": "our DFT code", "known_error": "In our tests on 61 crystals, our DFT code and VASP agreed within 0.05 eV on a centre and 1 point on a share nine times in ten, but another choice of orbitals often changes a share by 10 to 60% of itself, and typically moves a centre by 0.1 eV, or by 0.3 for an early metal's d and 0.7 for a metal's p."}, "notes": ["Our DFT code projects the states on free atoms' orbitals, made orthogonal by Löwdin's method, and our own script averages over energy, so counts and shares are approximate.", "A shell's centre is the mean energy of the middle 80% of its filled states, over all its element's atoms, and its marks are the means around their 10% and 90% points. Its count includes its share of the bonds, so a formally empty shell has one too.", "In our tests against measurement (in arXiv:1505.05245 and arXiv:2007.11150), r²SCAN put the d states of Zn and Cd 1.6 to 3.2 eV too high.", "Energies are from the Fermi level, and states are counted down to −12 eV, or −17 for Zr 4d and Zn 3d. A shell may have gaps between its marks, so its centre is a mean and needn't be a level. Weight in a distant band can pull a mark far out, and the centre too.", "Densities of states are of both spins, and are converged to about 5%, except beside narrow peaks and in dips. Those at the Fermi level are averaged over about 0.1 eV, so beside a steep edge they take in its tail.", "The rest of the states lies in shells that aren't named, such as most elements' outer s, or in no orbital, as between the atoms. Most metals' empty p shells aren't projected on, so their neighbours' counts and shares take in part of that weight."], "values": {"filled_shells": {"Zr 4d": {"electrons_per_atom": 3.6, "centre_eV": -2.27, "lower_mark_eV": -5.9, "upper_mark_eV": -0.3}, "Cu 3d": {"electrons_per_atom": 9.7, "centre_eV": -3.41, "lower_mark_eV": -4.5, "upper_mark_eV": -2.3}, "Zn 3d": {"electrons_per_atom": 9.9, "centre_eV": -7.82, "lower_mark_eV": -8.2, "upper_mark_eV": -7.4}}, "states_at_the_fermi_level_per_eV_per_atom": 0.57, "mean_states_per_eV_per_atom_in_ranges_from_the_fermi_level": {"−1.5 to 0 eV": 0.51, "−0.3 to 0 eV": 0.51, "0 to 0.3 eV": 0.71, "0 to 1.5 eV": 0.61}, "shares_at_the_fermi_level_percent": {"Zr 4d": 62, "Cu 3d": 11, "Zn 3d": 1, "the rest": 26}, "states_at_the_fermi_level_per_eV_per_atom_of_its_element": {"Zr 4d": 1.59, "Cu 3d": 0.19, "Zn 3d": 0.018}}, "structure": {"cell": {"a": 4.912, "b": 8.538, "c": 12.885}, "sites": [["Zr", "8i", 0, 0, 0.3786], ["Cu", "4a", 0, 0, 0], ["Cu", "8e", 0.25, 0.25, 0], ["Zn", "16m", 0, 0.1617, 0.1687]], "relaxed_in": "r²SCAN", "starting_structure": "a calculated one from the Alexandria database"}, "ground_state": {"method": "r²SCAN", "program": "our DFT code", "energy_above_hull_meV_per_atom": 99, "magnetic_order": "none"}, "notes_on_the_results": {"notes": ["Within 1.5 eV of the Fermi level the density of states, per eV and atom and averaged over about 0.1 eV, is highest (1.16) at +0.50 eV. It stays above half of that from +0.03 to +0.78 eV. Within 1.5 eV of the Fermi level it is lowest (0.22) at +1.10 eV."]}, "run_times": {"this_property": ["Our DFT code, r²SCAN single point with density of states (9 atoms, 9×9×9 k-mesh, 16×16×16 k-mesh for the density of states): 61 s on 16 vCPUs (Intel Xeon)."]}}